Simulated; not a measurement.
{"formula": "LiBSe3", "space_group": "P-1", "property": "spin–orbit splittings at the band edges", "method": {"name": "r²SCAN with spin–orbit coupling", "program": "dft", "known_error": "In our tests on 11 semiconductors with no atom heavier than tellurium, r²SCAN's split-off energies were typically 5% under the measured ones (in Carrier and Wei, arXiv:cond-mat/0403409), while its gaps are usually too narrow, and its spin splittings have had only one test against measurement (Sakano et al., arXiv:1205.3005)."}, "notes": ["The bands, and so the gap, were made self-consistent with spin–orbit coupling, with no atom moved.", "The crystal has an inversion, which with time reversal keeps every level twofold, so no band's spins are split.", "Coordinates of k are in the reciprocal axes of the conventional cell.", "The remaining notes are on the crystal's structure and ground state.", "The gap in r²SCAN is typically 20 to 30% too narrow, by our tests."], "structure": {"cell": {"a": 4.84, "b": 6.761, "c": 7.3, "alpha": 100.28, "beta": 92.27, "gamma": 91.89}, "sites": [["Li", "2i", 0.229, 0.3033, 0.4342], ["B", "2i", 0.2268, 0.7567, 0.1737], ["Se", "2i", 0.0082, 0.0162, 0.8387], ["Se", "2i", 0.2632, 0.693, 0.4196], ["Se", "2i", 0.3767, 0.6261, 0.9432]], "relaxed_in": "r²SCAN", "starting_structure": "a calculated one from the Alexandria database"}, "values": {"r²SCAN_gap_without_the_coupling_eV": 1.65, "r²SCAN_gap_with_the_coupling_eV": 1.65, "valence_top_at": "near k = (0.5, 0.01, −0.24)", "conduction_bottom_at": "near k = (0.08, −0.42, 0.5)", "valence_spin_splitting_meV": 0, "valence_spin_splitting_coefficient_α_eV_Å": 0, "conduction_spin_splitting_meV": 0, "conduction_spin_splitting_coefficient_α_eV_Å": 0}, "ground_state": {"method": "r²SCAN", "program": "dft", "energy_above_hull_meV_per_atom": 54, "magnetic_order": "none"}, "notes_on_the_results": {"notes": ["Without the coupling, neither edge is a threefold level that lies clear of the other bands, so no split-off energy is given."]}, "run_times": {"this_property": ["r²SCAN+SOC single point with band energies (10 atoms, 48 k-points, with a search for the band edges over many further k-points): 14 s on 16 vCPUs (Intel Xeon)."]}}